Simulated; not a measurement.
{"material": "amorphous Ge₁₃Se₈₇", "nominal_atomic_percent": {"Ge": 13.0, "Se": 87.0}, "how_its_cells_were_made": "A learned potential (a NEP) cooled 6 melts of about 100 atoms (starting temperature 1200 K) at 0.7 K/ps, under 0.3 GPa, and another, PET-MAD, annealed them. VASP, in r²SCAN+rVV10 without spin, then relaxed each glass's atoms and volume at 0 K. The melts were cooled under a load, which was chosen to bring six trial glasses near their measured densities. So fast a quench leaves more disorder than a real glass has, and the composition may really crystallise or unmix.", "cell": "Number 6 of 6. One cell's values scatter about the glass's.", "atoms_in_the_cell": {"Ge": 13, "Se": 87}, "structure": {"method": "A learned potential's quench, last relaxed in r²SCAN+rVV10 by our DFT code.", "cubic_cell_side_angstrom": 14.529, "positions_angstrom": {"Ge": [[4.62, 6.09, 2.93], [2.05, 7.63, 13.0], [3.53, 6.15, 10.77], [13.25, 3.6, 6.21], [9.58, 0.55, 11.09], [3.98, 0.71, 1.97], [7.21, 13.37, 2.67], [7.06, 13.67, 10.06], [3.44, 7.49, 5.42], [3.43, 14.08, 10.06], [1.33, 2.2, 1.57], [13.2, 7.71, 8.71], [8.73, 5.21, 0.87]], "Se": [[9.52, 2.62, 4.78], [10.06, 6.86, 14.3], [12.19, 3.97, 12.49], [0.74, 8.86, 9.03], [4.29, 9.96, 14.45], [8.02, 13.68, 0.44], [14.21, 3.7, 2.51], [12.62, 7.35, 6.4], [10.6, 10.46, 13.4], [3.38, 0.95, 6.75], [11.81, 6.94, 2.96], [1.83, 9.23, 5.83], [4.39, 6.46, 0.59], [8.94, 11.43, 5.41], [5.93, 10.64, 8.29], [8.67, 2.1, 2.57], [9.78, 1.74, 13.15], [12.81, 6.07, 11.8], [7.7, 9.3, 14.39], [0.15, 9.05, 12.78], [3.88, 8.32, 11.64], [13.0, 2.44, 4.08], [4.47, 6.73, 7.43], [0.34, 2.27, 13.88], [3.11, 12.19, 8.69], [8.14, 4.87, 8.44], [13.27, 13.13, 5.74], [1.37, 11.09, 12.55], [5.58, 4.86, 10.75], [0.91, 12.4, 7.89], [4.32, 1.43, 8.88], [8.87, 12.8, 11.32], [3.4, 12.28, 4.62], [11.43, 0.03, 6.35], [12.42, 11.03, 6.26], [13.76, 11.76, 2.76], [5.31, 8.05, 4.09], [7.99, 6.0, 3.0], [2.54, 11.51, 0.02], [5.71, 0.49, 3.57], [6.54, 0.88, 14.31], [7.75, 1.4, 9.83], [1.96, 2.04, 12.24], [2.17, 10.45, 3.84], [12.01, 6.02, 0.77], [10.79, 13.63, 8.35], [11.69, 9.1, 9.91], [1.85, 5.39, 12.26], [2.58, 5.88, 8.61], [1.73, 0.1, 2.61], [10.9, 10.4, 4.58], [9.95, 7.58, 10.59], [6.27, 4.39, 3.12], [7.8, 2.0, 6.21], [10.24, 3.4, 1.43], [2.08, 2.79, 6.33], [7.6, 9.05, 8.11], [2.33, 7.67, 0.82], [11.25, 3.48, 7.48], [6.92, 6.0, 12.26], [2.57, 5.72, 4.06], [13.84, 9.78, 1.51], [6.24, 11.23, 2.66], [3.56, 3.03, 1.52], [12.61, 11.61, 13.44], [10.04, 5.57, 7.31], [9.38, 10.55, 0.96], [13.85, 8.07, 3.11], [4.5, 14.25, 14.43], [5.18, 13.31, 11.45], [9.81, 3.81, 12.09], [14.29, 5.77, 5.95], [12.35, 0.11, 1.02], [1.45, 14.41, 11.31], [6.79, 12.81, 7.86], [5.54, 11.38, 4.89], [12.12, 13.89, 13.25], [14.32, 11.01, 9.42], [11.7, 0.53, 10.01], [11.69, 12.85, 2.32], [6.27, 10.76, 13.25], [13.6, 5.56, 9.6], [8.11, 8.93, 10.46], [6.7, 4.01, 6.78], [6.71, 4.61, 14.25], [0.14, 2.38, 7.67], [8.9, 13.54, 4.38]]}}, "density": {"method": "The volume that VASP's r²SCAN+rVV10 gave after the learned potential's quench.", "known_error": "It was about 4% under the measured density in 32 chalcogenide glasses and films.", "g_per_cm3": 4.23}, "thermal_conductivity": {"method": "Calculated by the harmonic theory of Allen and Feldman, in r²SCAN+rVV10 without spin, by our plane-wave PAW DFT code. That relaxed the cell's atoms again at its volume, to 0.003 eV/Å, and found its force constants by perturbation theory, at 300 eV and Γ. They were interpolated to 4×4×4 wavevectors, with the long-ranged forces of the Born charges. A mode's diffusivity sums its couplings to the others by the heat flux, and we gave that sum's delta function a Gaussian's standard deviation of 0.36 meV, which is four spacings of the lower half of the modes. The modes have Bose–Einstein statistics, and the structure is frozen at every temperature. Anharmonicity, the long free paths of sound waves, any electrons' heat and a film's interfaces are left out.", "known_error": "It usually reads low, and it failed its check on changes. For about 35 chalcogenide glasses and films at room temperature, it gave a median of about 0.75 of the measured value, and 0.6 to 1.15 for eight in ten. Most bulk selenides read about 0.7, as did Ge₂Sb₂Te₅, the best-measured film, while one laboratory's films and two Te-rich glasses mostly read high. It followed the changes among bulk Ge–Ga–Se glasses, but among like tellurides it did worse than assuming none. Other temperatures are unchecked, and many such glasses soften or crystallise below 600 K.", "at_300_k_w_per_m_k": 0.138, "along_x_y_and_z_at_300_k_w_per_m_k": [0.15, 0.111, 0.154], "by_temperature_w_per_m_k": {"100 K": 0.127, "150 K": 0.133, "200 K": 0.136, "250 K": 0.138, "300 K": 0.138, "400 K": 0.139, "500 K": 0.14, "600 K": 0.14}}, "dielectric_response": {"method": "Perturbation theory in r²SCAN+rVV10 by our DFT code, on one shifted k-point, with the ions' part from the harmonic modes at Γ. One soft mode can dominate that part in a cell.", "known_error": "These weren't checked against measurements, and defect levels in a quenched cell's gap can inflate them. In 99 chalcogenide cells the electronic constant was a median 6% above that of a method in VASP, and the static one 9%.", "electronic_dielectric_constant": 6.88, "static_dielectric_constant": 8.55, "mean_born_charges_e": {"Ge": 2.44, "Se": -0.36}}, "run_times": ["r²SCAN+rVV10 relaxation, perturbation theory with a field and Allen–Feldman sums in our DFT code (100 atoms): 1,055 s on 16 vCPUs (AMD EPYC)."]}